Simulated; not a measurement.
{"property": "capture of carriers at a defect's level", "host": "4H-SiC", "formula": "SiC", "space_group": "P6_3mc", "defect": "F on a site of C next to Ge on a site of Si", "symbol": "F_C–Ge_Si", "level": "(0/-1)", "lies_on": "the hexagonal site of Si and the quasi-cubic site of C", "method": "Every value is calculated by DFT, and not measured, in our plane-wave PAW DFT code. Each is under its method's name: the screened hybrid HSE06; DD-r²SCAN, which is r²SCAN with a share of 1/ε∞ = 0.151 of unscreened exact exchange; the middle-range hybrid HISS; or plain r²SCAN, whose gap is too narrow. The cell has 160 sites, on r²SCAN's lattice, with a shifted 2×2×2 k-mesh and smooth cutoffs centred on 510 eV (HSE06 and HISS) and 570 eV (DD-r²SCAN and r²SCAN). Each charge's start came from a search of many sites, shapes and spins in r²SCAN and HSE06, on an earlier build. HSE06 relaxed those starts. To find two states that a downhill path joins, one charge's structure is then given the other charge and relaxed. Each method relaxed both states at those spins, and followed each along the line through the minima, with closed shells kept unpolarised. Lower electronic states were searched for at both minima's structures, and not at the other points. The points take a looser SCF tolerance than the default, which moved a test's energy by under 0.2 meV. Where the carrier leaves its orbital on the defect, the difference of the two curves is extended as a straight line. Levels have Kumagai and Oba's correction (Phys. Rev. B 89, 195205), and count from that method's own band edges. The ions beyond the cell are added, as a second vibration that a point charge displaces, to the relaxation energies, Huang–Rhys factors, light, barriers and cross-sections. Cross-sections follow Alkauskas, Yan and Van de Walle (Phys. Rev. B 90, 075202), on each method's anharmonic curves. All take HSE06's electron–phonon coupling with the bands within 26 meV of the edge, uncorrected for the cell's charge, and a point charge's Sommerfeld factor at HSE06's harmonic mean mass. That analysis is by our own code. There is no spin–orbit coupling, dispersion term, vibrational entropy or narrowing of the gap by vibrations.", "lab_check": {"result": "This kind missed most of the marks that were set before it was compared with measurements. Only its levels passed. The figures are HSE06's, mostly for Si, Ge and GaN, and no gate oxide or silicon nitride was checked.", "levels": "Passed in HSE06 and DD-r²SCAN, and missed in the other two. 55 of 57 were found, and missed by 0.13 eV on average (10% of the gap), and by up to 0.67. DD-r²SCAN's missed by 0.13, HISS's by 0.18 and r²SCAN's by 0.28. Differences within a host missed by 0.14 eV, which is 90% of their mean size, though those over 0.2 eV had the right sign in 93% of pairs. The only three in oxides (Ga₂O₃ and ZnO) were all about 0.4 eV too shallow (34 to 71% of their depth). HSE06's gaps of GaN and AlN are 8% too narrow, and the other hybrids' 5 to 16% too wide. Oxides' gaps may be further off.", "relaxation_energies": "Missed. 20 were too large by 0.17 eV on average (53% of the measured mean), as an offset and not a factor, and the other hybrids' were larger still. In GaN about 0.07 eV of that comes from how the measured ones are defined. Changes within a host were good to 28%, and those over 0.1 eV had the right sign in 96% of pairs. Ten phonon energies were 37% too low, largely as they leave out the ions beyond the cell.", "light": "Missed. All 16 energies were too low, by 0.45 eV on average (17%; DD-r²SCAN's missed by 12% and HISS's by 11%) and by up to 1.3 in ZnO, though changes over 0.2 eV within a host all had the right sign. Ten widths in GaN were within 11% on average, but their order was unreliable.", "cross_sections": "Missed badly. 30 of 44 got a value. The 16 that release under three times their relaxation energy were off by a median factor of 10, and by up to 10⁵. The other 14 were off by a median factor of about 6,000, and by up to 10¹⁰ or more, nearly all too low, as were all 7 at attractive centres.", "barriers": "Missed. The cross-sections' own had a value for only 11, which missed by 0.02 eV on average, or as much as their size. Of the 16 classical barriers on the curves, 8 were under 0.1 eV, and the rest were 0.12 to 2.3 eV. So a high barrier or a small cross-section here doesn't show that the real capture is slow."}, "known_error": "A random sample, of 69 levels of 25 defects, was repeated in HSE06 in a cell about twice as large, at one k-point. In gaps over 2 eV the levels moved by 0.3% of the gap on average, the relaxation energies by 1.5% of their mean and the barriers by 5% of theirs. In narrower gaps those were 1.3%, 7% and 27%, the last mostly in a few cases. Cross-sections typically moved under twofold, but at worst by over 10⁵ (in Ge). By the later, fuller set of those repeats, about one in nine distances between the minima, and one in seven Huang–Rhys factors, moved by 10% or more. Searching 26 crossings in all coordinates changed their barriers by about 20% of their mean, and lowered 5 by over 0.1 eV. In a small cell, VASP's HSE06 repeated 172 sums of the two relaxation energies to 0.3% of their mean in the wider gaps, and to 0.5% in the narrower. In one more it ended in another electronic state, and was 55% higher. A barrier that rests on an extended curve is rough. Searching 61 defects again, with three times the random moves, found a lower state at 7 of their 183 stable charges (4%).", "definitions": "Q is the mass-weighted distance along the straight line from the higher charge's minimum (x = 0) to the lower's (x = 1). A charge's relaxation energy is its energy at the other's structure above its own minimum. Its phonon energy is from the cell's curvature along Q about that minimum, and its Huang–Rhys factor counts the phonons in its relaxation. A barrier on the curves is the least classical energy at which the two states meet, with the carrier at its band's edge. Tunnelling or a crossing off the line can make a real activation energy far lower, and a repulsive centre's field adds to it. Marcus's is (released − λ)²/4λ, for the mean relaxation energy λ, where the two are within twofold. A capture is inverted if it releases more than the final charge's relaxation energy. Light's energies are vertical ones, between the level and that band's edge. They're given where they lie in the gap and both charges keep the carrier on the defect, and don't show that it glows. A width is at half height, for a Gaussian. It takes one vibration along the line for all those in the cell, and so is narrower than they would give wherever soft and stiff ones both take part. A cross-section is for direct capture by many phonons alone, into one final structure, and is the coefficient over √(3kT/m), with the density-of-states mass. It leaves out capture through excited or hydrogen-like states, other vibrations, Auger capture and light, so a real one can be far larger. The carrier is taken to be in its band, though many oxides trap holes by themselves. A host's atom between the sites, with an empty site beside it, has sometimes just swung aside by about 1 Å, with its bonds whole. A small v is a vacancy.", "notes_with_values_in_HSE06_unless_they_name_another_method": ["Some of these results are doubtful; see the notes after them."], "band_gap_eV": {"HSE06": 3.14, "DD-r²SCAN": 3.5, "HISS": 3.68, "r²SCAN": 2.61}, "level_above_valence_band_eV": {"HSE06": 3.12, "DD-r²SCAN": 3.31, "HISS": 3.55, "r²SCAN": 2.71}, "distance_between_the_minima_u½Å": {"HSE06": 1.25, "DD-r²SCAN": 1.2, "HISS": 1.25, "r²SCAN": 1.18}, "longest_move_of_an_atom_Å": {"HSE06": 0.18, "DD-r²SCAN": 0.16, "HISS": 0.16, "r²SCAN": 0.17}, "part_of_each_relaxation_energy_from_ions_beyond_the_cell_eV": 0.09, "states": [{"charge": 0, "net_spin_μB": 1, "structure_in_HSE06": "One F lies 0.85 Å from a 4-fold site of C, with 1 Si at 1.64 Å. One Ge lies on a 4-fold site of Si, with 3 C at 1.95 to 2.06 Å and 1 F at 2.47 Å. Those two atoms are 2.47 Å apart.", "relaxation_energy_eV": {"HSE06": 0.52, "DD-r²SCAN": 0.57, "HISS": 0.63, "r²SCAN": 0.48}, "phonon_energy_meV": {"HSE06": 42, "DD-r²SCAN": 48, "HISS": 49, "r²SCAN": 43}, "Huang_Rhys_factor": {"HSE06": 11.0, "DD-r²SCAN": 11.0, "HISS": 12.0, "r²SCAN": 9.8}}, {"charge": -1, "net_spin_μB": 0, "structure_in_HSE06": "One F lies 0.84 Å from a 4-fold site of C, with 1 Si at 1.62 Å. One Ge lies on a 4-fold site of Si, with 3 C at 1.95 to 2.06 Å and 1 F at 2.45 Å. Those two atoms are 2.45 Å apart. Of the host's other atoms, these have drawn together: Si–Si from 3.08 to 2.46 Å and Si–Si from 3.08 to 2.45 Å.", "relaxation_energy_eV": {"HSE06": 0.36, "DD-r²SCAN": 0.4, "HISS": 0.44, "r²SCAN": 0.31}, "phonon_energy_meV": {"HSE06": 47, "DD-r²SCAN": 51, "HISS": 52, "r²SCAN": 46}, "Huang_Rhys_factor": {"HSE06": 6.4, "DD-r²SCAN": 6.9, "HISS": 7.4, "r²SCAN": 5.7}}], "electron_capture": {"reaction": "F_C–Ge_Si(0) + e⁻ → F_C–Ge_Si(-1)", "centre": "neutral", "energy_released_eV": {"HSE06": 0.02, "DD-r²SCAN": 0.19, "HISS": 0.13, "r²SCAN": -0.1}, "barrier_on_the_curves_eV": {"DD-r²SCAN": 0.04, "HISS": 0.07}, "Marcus's_barrier_eV": {"HSE06": 0.1, "DD-r²SCAN": 0.04, "HISS": 0.08, "r²SCAN": 0.16}, "absorbed_light_that_frees_the_carrier_eV": {"HSE06": 0.54, "DD-r²SCAN": 0.76, "HISS": 0.76, "r²SCAN": 0.38}, "direct_multiphonon_cross_section_at_300_K_cm²": {"HSE06": 4.6e-16, "DD-r²SCAN": 8.2e-15, "HISS": 1.9e-15, "r²SCAN": 2.1e-17}, "its_range_among_the_hybrids_in_decades": 1.3, "in_HSE06": {"coupling_eV_per_u½Å": 0.1, "coupling_taken_at": "F_C–Ge_Si(-1)", "Sommerfeld_factor_at_300_K": 1.0, "coefficient_at_300_K_cm³_per_s": 9.1e-09, "cross_section_cm²": {"150 K": 1.8e-16, "450 K": 7.6e-16}, "its_activation_energy_near_300_K_eV": 0.04}}, "hole_capture": {"reaction": "F_C–Ge_Si(-1) + h⁺ → F_C–Ge_Si(0)", "centre": "attractive", "energy_released_eV": {"HSE06": 3.12, "DD-r²SCAN": 3.31, "HISS": 3.55, "r²SCAN": 2.71}, "barrier_rests_on_an_extended_curve_in": "HSE06, DD-r²SCAN, HISS and r²SCAN", "barrier_on_the_curves_eV": {"HSE06": "over 2.5", "DD-r²SCAN": "over 2.5", "HISS": "over 2.5", "r²SCAN": "over 2.5"}, "Marcus's_barrier_eV": {"HSE06": "over 2.5", "DD-r²SCAN": "over 2.5", "HISS": "over 2.5", "r²SCAN": "over 2.5"}, "emitted_light_eV": {"HSE06": 2.6, "DD-r²SCAN": 2.74, "HISS": 2.92, "r²SCAN": 2.23}, "its_width_at_0_K_eV": {"HSE06": 0.45, "DD-r²SCAN": 0.48, "HISS": 0.5, "r²SCAN": 0.44}, "doubts_on_the_cross_section": "In HSE06 the capture releases over three times its relaxation energy, where one vibration gives far too little, and other routes usually take over. An attractive centre often captures much faster through its hydrogen-like states.", "direct_multiphonon_cross_section_at_300_K_cm²": {"HSE06": "under 1e-24", "DD-r²SCAN": "under 1e-24", "HISS": "under 1e-24", "r²SCAN": "under 1e-24"}, "in_HSE06": {"coupling_eV_per_u½Å": 0.0025, "coupling_taken_at": "F_C–Ge_Si(0)", "Sommerfeld_factor_at_300_K": 13.0}}, "agreement_between_methods": {"the_level_lies": {"in the gap's upper half": "HSE06, DD-r²SCAN and HISS", "outside the gap": "r²SCAN"}, "the_lower_barrier_on_the_curves_is": {"the electron's": "HSE06, DD-r²SCAN, HISS and r²SCAN"}, "the_electron's_capture_is": {"not inverted": "HSE06, DD-r²SCAN, HISS and r²SCAN"}, "the_hole's_capture_is": {"inverted": "HSE06, DD-r²SCAN, HISS and r²SCAN"}, "range_of_λ_among_the_hybrids_as_percent_of_its_mean": 19}, "atoms_in_HSE06": {"orbital_that_takes_the_carrier": "By Löwdin's projections at x = 0.5 and one k-point, which can make like atoms differ, it has 37% on Si2 (mostly p), and 15% on the half of the atoms that is furthest from the defect.", "bonds_and_near_distances_that_change_most_Å_from_0_to_-1": ["Si5–Si2 2.657 → 2.445", "Si6–Si2 2.669 → 2.460", "Si6–C7 1.897 → 1.957", "C6–Si5 1.887 → 1.945", "Si3–C4 1.882 → 1.853", "C5–Si4 1.880 → 1.851"], "columns": "atom | place at x = 0, in Å from the defect's middle | move to x = 1, in Å | moments at x = 0 and 1, in μB | Bader charges likewise", "nearest_atoms": ["F1 | 0.30 -0.98 -0.68 | -0.04 0.01 -0.01 | 0.02 0.00 | -0.96 -0.95", "Ge1 | -0.30 0.98 0.68 | 0.00 -0.01 0.00 | 0.01 0.00 | 1.13 1.14", "Si1 | -0.07 -0.70 -2.26 | -0.01 0.00 0.00 | 0.01 0.00 | 2.99 2.99", "C1 | -0.15 1.13 2.62 | 0.00 0.00 0.00 | 0.00 0.00 | -2.57 -2.58", "C2 | -1.77 2.05 -0.06 | 0.00 0.00 0.00 | 0.01 0.00 | -2.57 -2.58", "C3 | 1.37 1.93 -0.04 | -0.01 0.00 0.00 | 0.00 0.00 | -2.52 -2.52", "Si2 | 1.84 -1.80 0.76 | 0.15 -0.09 0.05 | 0.29 0.00 | 2.46 1.97", "C4 | 1.41 -3.37 -0.07 | -0.03 -0.01 -0.03 | 0.04 0.00 | -2.92 -2.94", "C5 | 3.00 -0.63 -0.07 | -0.01 0.03 -0.03 | 0.04 0.00 | -2.92 -2.94", "Si3 | 1.41 -3.33 -1.96 | -0.01 0.00 0.00 | 0.02 0.00 | 2.87 2.87", "Si4 | 2.95 -0.65 -1.95 | -0.01 0.01 0.00 | 0.02 0.00 | 2.87 2.87", "Si5 | 2.96 -4.21 0.60 | 0.00 0.08 0.02 | 0.07 0.00 | 2.83 2.79", "Si6 | 4.50 -1.56 0.60 | -0.07 -0.04 0.02 | 0.07 0.00 | 2.83 2.79", "C6 | 2.94 -5.98 -0.03 | 0.00 0.02 0.01 | 0.02 0.00 | -2.87 -2.85", "C7 | 6.04 -0.65 -0.03 | -0.02 -0.01 0.01 | 0.02 0.00 | -2.86 -2.85"]}, "curves_in_HSE06": {"columns": "x | Q in u½Å | the cell's energy in eV above its own minimum, of F_C–Ge_Si(0) | of F_C–Ge_Si(-1). Brackets mark a point that the curve leaves out, as one charge's electrons are changing their state there or before it, and a dash one that wasn't obtained.", "points": ["-2.97 | -3.72 | 2.740 | –", "-2.28 | -2.86 | 1.435 | –", "-1.49 | -1.87 | 0.586 | (1.029)", "-0.61 | -0.77 | 0.108 | 0.538", "0.00 | 0.00 | 0.000 | 0.269", "0.25 | 0.31 | 0.023 | 0.170", "0.50 | 0.63 | 0.096 | 0.085", "0.75 | 0.94 | 0.231 | 0.024", "1.00 | 1.25 | 0.435 | 0.000", "1.63 | 2.04 | 1.309 | 0.208", "2.03 | 2.54 | 2.193 | 0.639", "2.45 | 3.07 | 3.426 | 1.433", "2.87 | 3.59 | (4.964) | 2.633"]}, "host_crystal": {"primitive_cell_Å": ["3.0779 0.0000 0.0000", "-1.5390 2.6655 0.0000", "0.0000 0.0000 10.0772"], "supercell_matrix": [[0, 4, 0], [2, -1, -1], [-5, -2, 0]], "nearest_image_Å": 12.3, "means_over_directions_in_r²SCAN": {"optical_permittivity": 6.64, "static_permittivity": 10.0, "mean_longitudinal_optical_phonon_meV": 121}, "masses_of_one_band_and_valley_in_HSE06": {"electron": {"density_of_states": 0.35, "harmonic_mean": 0.34}, "hole": {"density_of_states": 1.6, "harmonic_mean": 0.68}}}, "notes_on_the_results": {"notes_with_values_in_HSE06_unless_they_name_another_method": ["This F_C–Ge_Si(-1) lies 0.13 eV above the lowest that was found at that charge, which lies on the hexagonal site of C and the quasi-cubic site of Si. The level between the two charges' lowest states, which needs a change of site, is at 2.99 eV from the valence band's edge.", "In r²SCAN the level lies outside the gap, so one of the two charges would give up its carrier to a band."]}, "run_times": ["HSE06 relaxation and search for lower electronic states in our DFT code, 4 runs (160 atoms): 26 to 38 s each on one H100.", "HSE06 in our DFT code: both charges' relaxations, the points of both curves, and the searches for lower electronic states (160 atoms): 209 s on one H100.", "HSE06 relaxation of the perfect supercell, and band edges in the primitive cell, in our DFT code (160 atoms): 17 s on one H200.", "HSE06 electron–phonon couplings with the band edges in our DFT code (160 atoms): 186 s on one H100.", "DD-r²SCAN in our DFT code: both charges' relaxations, the points of both curves, and the searches for lower electronic states (160 atoms): 352 s on one H100.", "DD-r²SCAN relaxation of the perfect supercell, and band edges in the primitive cell, in our DFT code (160 atoms): 17 s on one H200.", "HISS in our DFT code: both charges' relaxations, the points of both curves, and the searches for lower electronic states (160 atoms): 273 s on one H100.", "HISS relaxation of the perfect supercell, and band edges in the primitive cell, in our DFT code (160 atoms): 24 s on one H200.", "r²SCAN in our DFT code: both charges' relaxations, the points of both curves, and the searches for lower electronic states (160 atoms): 1,798 s on 32 vCPUs (AMD EPYC 9755).", "r²SCAN relaxation of the perfect supercell, and band edges in the primitive cell, in our DFT code (160 atoms): 28 s on 32 vCPUs (AMD EPYC)."]}